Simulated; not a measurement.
{"formula": "Ru2PdGa3", "space_group": "Cmmm", "property": "surface energy and work function", "of": {"face": "(0 1 0)", "termination": "Ga, with Ru at 0.18 Å beneath it as cut"}, "method": {"name": "r²SCAN on a slab", "program": "dft", "known_error": "In our r²SCAN tests, work functions were 0.2 eV too low on average and up to 0.7 (37 faces of 16 crystals), and five elements' mean surface energies within 21% of measurement; compounds' are untested."}, "notes": ["The surface stress is rough: in our test on one face of a metal, it went from 0.8 to 1.9 N/m with the mesh and the thickness.", "The cut breaks 31.0 Ru–Ga (2.61 Å), 15.5 Ga–Ga (2.85 Å) and 15.5 Ru–Ru (3.11 Å) bonds per nm², for the two new faces together.", "The slab is bare and stoichiometric. A learned potential (PET-OMat) chose its cut and starting positions, from which r²SCAN relaxed it. A reconstruction may have been missed, and no other thickness was tried."], "caution": "The crystal's structure or ground state is in some doubt; see the notes after the results.", "structure": {"cell": {"a": 4.194, "b": 12.764, "c": 3.074}, "sites": [["Ru", "4i", 0, 0.3399, 0], ["Pd", "2a", 0, 0, 0], ["Ga", "2c", 0.5, 0, 0.5], ["Ga", "4j", 0, 0.1742, 0.5]], "relaxed_in": "r²SCAN", "starting_structure": "a guess, made by putting other elements into another crystal's structure, and relaxing or resizing it with learned potentials", "slab": {"atoms": 12, "thickness_A": 12.8, "surface_cell": {"a": 3.07, "b": 4.19, "gamma": 90.0}}}, "values": {"surface_energy_J_per_m2": 1.72, "work_function_eV": 4.74, "tensile_surface_stress_averaged_over_directions_N_per_m": 3.8, "outer_atoms_move_out_from_slab_middle_A": {"Ga": 0.08}}, "ground_state": {"method": "r²SCAN", "program": "dft", "energy_above_hull_meV_per_atom": 0, "magnetic_order": "none"}, "notes_on_the_results": {"notes": ["The remaining notes are on the crystal's structure and ground state.", "Learned potentials relaxed some other structures of this formula and put them higher, and DFT didn't calculate them, so one may still be lower."]}, "run_times": {"this_property": ["The learned potential PET-OMat, first guess at the structure, which DFT may not use (6 atoms): 8 s on 4 vCPUs (AMD EPYC).", "The learned potential PET-OMat, screening and relaxations of candidate slabs, 4 runs (at most 112 atoms): from 25 s (1 face) to 1.9 min (13 faces) on 16 vCPUs, summing to 3.6 min.", "r²SCAN relaxation in a fixed cell, 4 runs (cell with vacuum, 4 steps): from 11 s (12 atoms, 108 k-points) to 2.0 min (48 atoms, 36 k-points) on 16 vCPUs (Intel Xeon), summing to 4.7 min.", "r²SCAN single point (12 atoms, 234 k-points, cell with vacuum): 60 s on 4 vCPUs (Intel Xeon).", "r²SCAN single point, 7 runs: from 15 s (6 atoms, 2,574 k-points) to 2.0 min (60 atoms, 65 k-points, cell with vacuum) on 16 vCPUs, summing to 6.3 min.", "Together these used 4.0 vCPU-hours.", "These runs were for 4 cuts of its faces together."]}}